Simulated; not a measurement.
{"formula": "LaIn2Sn", "space_group": "P4/mmm", "property": "electric field gradients and quadrupole couplings", "method": {"name": "r²SCAN", "program": "dft", "known_error": "In our tests on 74 crystals, 83 quadrupole couplings of various elements lay typically 10% from the measured ones, and within 25% four times in five, though small ones can be far off."}, "notes": ["The gradients are for atoms at rest. Vzz is the tensor's principal value of largest size. A coupling is the size of eQVzz/h, for the isotope's tabulated quadrupole moment Q (Stone, IAEA, INDC(NDS)-0833, 2021).", "Spin–orbit coupling is left out, which can move the gradients at and beside In and Sn. In our tests it moved some heavy elements' by next to nothing, and Bi's in Bi₂Se₃ by over half."], "caution": "Some of these results are doubtful; see the notes after them.", "structure": {"cell": {"a": 4.717, "c": 4.908}, "sites": [["La", "1a", 0, 0, 0], ["In", "2e", 0, 0.5, 0.5], ["Sn", "1c", 0.5, 0.5, 0]], "relaxed_in": "r²SCAN", "starting_structure": "a calculated one from the Alexandria database"}, "values": {"sites": {"La": {"Vzz_1e21_V_per_m2": 1.88, "asymmetry": 0.0, "isotope": "139La", "quadrupole_coupling_size_MHz": 9.37, "highest_NQR_line_MHz": 2.01}, "In": {"Vzz_1e21_V_per_m2": 9.53, "asymmetry": 0.44, "Vzz_axis": "at right angles to c", "isotope": "115In", "quadrupole_coupling_size_MHz": 178, "highest_NQR_line_MHz": 29.2}, "Sn": {"Vzz_1e21_V_per_m2": 21.4, "asymmetry": 0.0}}}, "ground_state": {"method": "r²SCAN", "program": "dft", "energy_above_hull_meV_per_atom": 0, "magnetic_order": "none"}, "notes_on_the_results": {"notes": ["By Löwdin's projections, In's p orbital along the axis of Vzz holds 0.54 electrons, and the two across it 0.67 each on average. These counts move charge from anions to cations, so they compare only between sites with like neighbours, and to about 0.03 electron. In our tests an imbalance of under 0.2 electron followed the gradient poorly.", "At La and Sn, a coarser mesh of k-points may change the gradient by up to a quarter, or by 0.04 × 10²¹ V/m² where it is small."]}, "run_times": {"this_property": ["r²SCAN single point with electric field gradients (4 atoms, 9,248 k-points): 25 s on 16 vCPUs (AMD EPYC).", "r²SCAN single point with electric field gradients (4 atoms, 3,456 k-points): 28 s on 4 vCPUs (AMD EPYC).", "r²SCAN single point (4 atoms, 1,936 k-points): 25 s on 4 vCPUs (AMD EPYC).", "Together these used 10 vCPU-minutes."]}}